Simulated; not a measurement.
{"formula": "Cs2KPu3O12", "space_group": "R-3m", "property": "magnetic ground state among collinear orders", "method": {"name": "r²SCAN+U (U = 1 eV on Pu)", "program": "dft", "known_error": "Our tests don't give its error for the magnetic order of a compound of Np or Pu, and it can choose the wrong order, or give one to a crystal that really has none."}, "notes": ["The moments are spins alone, and a site's is that within a sphere whose radius is about 0.4 of its atom's shortest bond.", "A label such as O1 counts that element's sites, in the structure's order.", "The values with spin–orbit coupling rest on a further run, with no atom moved and the spins started along c. All the others leave it out. A small change in an actinide's spin doesn't show that the coupling matters little.", "The moments on plutonium are the spins alone, without the orbital moment, which opposes the spin and is usually as large or larger. The real moments on plutonium, and their order, may be quite different, or they may vanish.", "With spin–orbit coupling a gap in r²SCAN+U is usually too narrow, so it needn't be nearer the real one than the gap without."], "caution": "Some of these results are doubtful; see the notes after them.", "structure": {"cell": {"a": 7.981, "c": 18.101}, "sites": [["Cs", "6c", 0, 0, 0.3941], ["K", "3a", 0, 0, 0], ["Pu", "9d", 0.5, 0, 0.5], ["O", "18h", 0.1274, 0.8726, 0.1493], ["O", "18h", 0.1434, 0.8566, 0.7359]], "relaxed_in": "r²SCAN+U (U = 1 eV on Pu)", "starting_structure": "a calculated one from the Alexandria database"}, "values": {"magnetic_order": "ferrimagnetic", "kind_of_order_is_decided_in_this_method": false, "net_moment_μB_per_formula_unit": 1.0, "magnetisation_T": 0.035, "site_moments_μB": {"Pu": [1.03, -1.05], "O1": [-0.01, -0.1], "O2": [0.05, -0.05]}, "with_spin_orbit": {"sizes_of_spin_moments_μB": {"Pu": 1.0}, "net_spin_moment_μB_per_formula_unit": 0.97}, "without_it_on_the_same_k_points": {"sizes_of_spin_moments_μB": {"Pu": 1.04}, "net_spin_moment_μB_per_formula_unit": 1.0}, "list_of_orders": [{"order": "spins opposed in 2/3 of the Pu–Pu pairs at 3.99 Å, 1/3 at 6.46 Å and 2/3 at 6.91 Å", "energy_meV_per_magnetic_atom": -9.5}, {"order": "the ground state's order (spins opposed in 2/3 of the Pu–Pu pairs at 3.99 Å, 2/3 at 6.46 Å and 2/3 at 6.91 Å)", "energy_meV_per_magnetic_atom": -9.5}, {"order": "spins opposed in 2/3 of the Pu–Pu pairs at 3.99 Å, 1/3 at 6.46 Å and 1/3 at 6.91 Å", "energy_meV_per_magnetic_atom": -9.1}, {"order": "spins opposed in 2/3 of the Pu–Pu pairs at 3.99 Å, 2/3 at 6.46 Å and 1/3 at 6.91 Å", "energy_meV_per_magnetic_atom": -9.0}, {"order": "parallel spins", "energy_meV_per_magnetic_atom": 0}]}, "ground_state": {"method": "r²SCAN+U", "program": "dft", "energy_above_hull_meV_per_atom": 32}, "notes_on_the_results": {"notes": ["By their coarse meshes of k-points, the list's energies can be several meV off.", "The magnetic order is undecided, since the lowest states are too close to rank with confidence. One of them has opposed spins and no net moment, and the values are for another. Spins are opposed in 2/3 of the Pu–Pu pairs at 3.99 Å. The pairs that O bridges at over 140° are Pu–O–Pu at 3.99 Å (142°), 2/3 opposed.", "This is the lowest state found from seven collinear starts. The list's distances and energies, per Pu, are from rougher runs with fewer k-points, on the structure relaxed from parallel spins. With the full k-points, and relaxed only where that promised a gain, this state lies 9.5 meV per Pu below parallel spins. Relaxing this order promised next to no gain, so its structure is the one to which the parallel start relaxed. The list leaves out further states, from 0.0 up.", "The electrons with a U may settle in several states, and this is the lowest that a search found in this cell."]}}